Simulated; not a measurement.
{"formula": "GdYO2Cl2", "space_group": "P4mm", "property": "relaxed structure and formation energy", "method": {"name": "r²SCAN", "program": "dft", "known_error": "On oxides and halides in our tests, it missed measured formation enthalpies by 0.07 eV per atom and volumes by 1% on average. Its competing phases and elements may have used any of our builds. Put on one zero, their energies agreed within 0.13 meV per atom in nine of ten, but about one magnetic run in fifty ended in another state."}, "notes": ["A learned potential took the relaxation's first steps, and DFT finished it. No distortion of lower symmetry was looked for, except any that an order of spins or orbitals brings, so the crystal may be unstable against one.", "The hull is built from a list of measured and predicted phases of these elements, in the same method. Most of those were relaxed by a learned potential and then loosely by DFT, which in a few left the potential's cell as it was.", "In our tests the cohesive energies of 22 transition metals missed by 0.4 eV per atom on average, and a compound carries its elements' errors in proportion.", "A label such as Cl1 counts that element's sites, in the structure's order.", "Our list of phases has no other structure of this formula, so none was compared.", "Its gap is called direct or indirect in the zone of the magnetic cell, which is twice as large as the crystal's primitive cell and folds its bands.", "The gap in r²SCAN is typically 20 to 30% too narrow, by our tests.", "r²SCAN can choose the wrong magnetic order, or give one to a crystal that really has none."], "values": {"formation_energy_eV_per_atom": -3.401, "energy_above_hull_meV_per_atom": 10, "cohesive_energy_eV_per_atom": 6.14, "band_gap_eV": 4.76, "gap_is_direct": true, "least_direct_gap_eV": 4.76, "density_g_per_cm3": 5.62, "volume_Å3_per_atom": 17.18, "magnetic_order": "antiferromagnetic", "kind_of_order_is_decided_in_this_method": true, "net_moment_μB_per_formula_unit": 0.0, "dimensions_of_bonding": 3, "is_polar": true, "nearest_neighbours_Å": {"Y–O": 2.24, "Gd–O": 2.28, "Gd–Cl": 3.08, "Y–Cl": 3.09}, "neighbours": {"Gd": "4 O at 2.28 Å and 5 Cl (4 at 3.08 and 1 at 3.10 Å) [1 more Cl at 3.64 Å]", "Y": "4 O at 2.24 Å and 5 Cl (4 at 3.09 and 1 at 3.12 Å) [1 more Cl at 3.61 Å]", "O": "2 Y at 2.24 Å and 2 Gd at 2.28 Å", "Cl1": "4 Y at 3.09 Å and 1 Gd at 3.10 Å", "Cl2": "4 Gd at 3.08 Å and 1 Y at 3.12 Å"}, "shortest_distances_of_other_pairs_Å": {"Gd–Y": 3.58, "Gd–Gd": 3.91, "Y–Y": 3.91}, "lowest_mixture_of_other_formulas": [{"formula": "GdOCl", "space_group": "P4/nmm", "share_of_atoms": 0.5, "formation_energy_eV_per_atom": -3.379, "structure_is_from": "the Materials Project"}, {"formula": "YOCl", "space_group": "R-3m", "share_of_atoms": 0.5, "formation_energy_eV_per_atom": -3.442, "structure_is_from": "the Materials Project"}], "energy_above_that_mixture_meV_per_atom": 10}, "structure": {"cell": {"a": 3.913, "c": 6.735}, "sites": [["Gd", "1a", 0, 0, 0], ["Y", "1b", 0.5, 0.5, 0.3363], ["O", "2c", 0.5, 0, 0.1728], ["Cl", "1a", 0, 0, 0.5397], ["Cl", "1b", 0.5, 0.5, 0.8002]], "relaxed_in": "r²SCAN", "before_relaxation": {"source": "a calculated one from the Open Quantum Materials Database", "space_group": "P4mm", "cell": {"a": 3.919, "c": 6.685}, "sites": [["Gd", "1a", 0, 0, 0], ["Y", "1b", 0.5, 0.5, 0.3393], ["O", "2c", 0.5, 0, 0.1727], ["Cl", "1a", 0, 0, 0.5436], ["Cl", "1b", 0.5, 0.5, 0.8001]]}}, "notes_on_the_results": {"notes": ["Through its 4 O and 5 Cl, Gd shares faces with 4 Gd, edges with 8 Y, and corners with 4 Gd. Through its 4 O and 5 Cl, Y shares faces with 4 Y, edges with 8 Gd, and corners with 4 Y.", "The formation energy is relative to ferromagnetic hcp Gd, hcp Y (ferromagnetic in r²SCAN, unlike the real metal; the moments lower that metal by about 40 meV per Y atom), O₂ molecules and Cl₂ molecules."]}, "run_times": {"relaxation_and_ground_state": ["The learned potential PET-OMat, first guess at the structure, which DFT may not use (6 atoms): 10 s on 4 vCPUs (AMD EPYC).", "r²SCAN single point, 12 runs (spin-polarised): from 5 s (6 atoms, 96 k-points) to 45 s (12 atoms, 192 k-points) on 4 vCPUs, summing to 3.4 min.", "r²SCAN relaxation (6 atoms, 96 k-points, spin-polarised, 6 steps): 24 s on 4 vCPUs (Intel Xeon).", "r²SCAN single point with band energies (12 atoms, 192 k-points, bands at 39 k-points, spin-polarised): 15 s on 16 vCPUs (Intel Xeon).", "r²SCAN single point with band energies (12 atoms, 192 k-points, bands at 13 k-points, spin-polarised): 44 s on 4 vCPUs (Intel Xeon).", "Together these used 23 vCPU-minutes."]}}